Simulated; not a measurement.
{"formula": "Ba2Ag5Ga4", "space_group": "C2/m", "property": "Bader charges", "method": {"name": "r²SCAN, with Bader's analysis of the density", "program": "our DFT code", "known_error": "In our tests on over 100 crystals, our DFT code's and VASP's mean charges of an element differed by 0.01 e in the median, and by about 0.3 e at most, in perchlorates, where our DFT code's match a calculation with all the electrons."}, "notes": ["Sites are numbered by element in the order of the structure's list, and are given only where an element's atoms differ by 0.05 e or more.", "A Bader charge is not an oxidation state: in a salt it's usually smaller, and in an alloy it also counts how the atoms share the space.", "Our own script averages the atoms' charges, and gives any maximum of the density on a bond between two like atoms of a non-metal or metalloid to those atoms.", "Electrons between the atoms, as in an electride, count as an atom's unless the density has a maximum there."], "values": {"mean_charges_e": {"Ba": 1.28, "Ag": -0.37, "Ga": -0.17}, "charges_of_unlike_sites_e": {"Ga1": -0.05, "Ga2": -0.29}, "mean_basin_volumes_Å3": {"Ba": 29.1, "Ag": 24.9, "Ga": 20.4}}, "structure": {"cell": {"a": 13.287, "b": 5.955, "c": 8.472, "beta": 127.86}, "sites": [["Ba", "4i", 0.276, 0, 0.8403], ["Ag", "2a", 0, 0, 0], ["Ag", "8j", 0.0459, 0.2455, 0.3313], ["Ga", "4i", 0.2268, 0, 0.3846], ["Ga", "4i", 0.3866, 0, 0.3255]], "relaxed_in": "r²SCAN", "starting_structure": "a calculated one from the Alexandria database"}, "ground_state": {"method": "r²SCAN", "program": "our DFT code", "energy_above_hull_meV_per_atom": 111, "magnetic_order": "none"}, "run_times": {"this_property": ["Our DFT code, r²SCAN single point with Bader charges (11 atoms, 360 k-points): 44 s on 16 vCPUs (Intel Xeon)."]}}